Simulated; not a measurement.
{"formula": "RbScO2", "space_group": "R-3m", "property": "electric field gradients and quadrupole couplings", "method": {"name": "r²SCAN", "program": "dft", "known_error": "In our tests on 74 crystals, 83 quadrupole couplings of various elements lay typically 10% from the measured ones, and within 25% four times in five, though small ones can be far off."}, "notes": ["The gradients are for atoms at rest. Vzz is the tensor's principal value of largest size. A coupling is the size of eQVzz/h, for the isotope's tabulated quadrupole moment Q (Stone, IAEA, INDC(NDS)-0833, 2021).", "The remaining notes are on the crystal's structure and ground state.", "The gap in r²SCAN is typically 20 to 30% too narrow, by our tests."], "structure": {"cell": {"a": 3.25, "c": 19.21}, "sites": [["Rb", "3a", 0, 0, 0], ["Sc", "3b", 0, 0, 0.5], ["O", "6c", 0, 0, 0.2226]], "relaxed_in": "r²SCAN", "starting_structure": "a calculated one from the Materials Project"}, "values": {"sites": {"Rb": {"Vzz_1e21_V_per_m2": -16.9, "asymmetry": 0.0, "isotope": "87Rb", "quadrupole_coupling_size_MHz": 54.7, "highest_NQR_line_MHz": 27.4}, "Sc": {"Vzz_1e21_V_per_m2": 3.43, "asymmetry": 0.0, "Vzz_axis": "along c", "isotope": "45Sc", "quadrupole_coupling_size_MHz": 18.3, "highest_NQR_line_MHz": 3.91}, "O": {"Vzz_1e21_V_per_m2": -0.32, "asymmetry": 0.0, "isotope": "17O", "quadrupole_coupling_size_MHz": 0.197, "highest_NQR_line_MHz": 0.059}}}, "ground_state": {"method": "r²SCAN", "program": "dft", "energy_above_hull_meV_per_atom": 0, "magnetic_order": "none"}, "run_times": {"this_property": ["r²SCAN single point with electric field gradients (4 atoms, 722 k-points): 4 s on 4 vCPUs (AMD EPYC)."]}}